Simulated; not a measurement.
{"formula": "La3Ag4P4O2", "space_group": "I4/mmm", "property": "Bader charges", "method": {"name": "r²SCAN, with Bader's analysis of the density", "program": "our DFT code", "known_error": "In our tests on over 100 crystals, our DFT code's and VASP's mean charges of an element differed by 0.01 e in the median, and by about 0.3 e at most, in perchlorates, where our DFT code's match a calculation with all the electrons."}, "notes": ["Sites are numbered by element in the order of the structure's list, and are given only where an element's atoms differ by 0.05 e or more.", "A Bader charge is not an oxidation state: in a salt it's usually smaller, and in an alloy it also counts how the atoms share the space.", "Our own script averages the atoms' charges, and gives any maximum of the density on a bond between two like atoms of a non-metal or metalloid to those atoms.", "Electrons between the atoms, as in an electride, count as an atom's unless the density has a maximum there."], "values": {"mean_charges_e": {"La": 1.9, "Ag": 0.06, "P": -0.81, "O": -1.35}, "charges_of_unlike_sites_e": {"La1": 1.62, "La2": 2.04}, "mean_basin_volumes_Å3": {"La": 20.4, "Ag": 18.4, "P": 21.9, "O": 13.5}}, "structure": {"cell": {"a": 4.169, "c": 28.678}, "sites": [["La", "2a", 0, 0, 0], ["La", "4e", 0, 0, 0.2911], ["Ag", "8g", 0, 0.5, 0.0995], ["P", "4e", 0, 0, 0.1496], ["P", "4e", 0, 0, 0.4619], ["O", "4d", 0, 0.5, 0.25]], "relaxed_in": "r²SCAN", "starting_structure": "a calculated one from the Open Quantum Materials Database"}, "ground_state": {"method": "r²SCAN", "program": "our DFT code", "energy_above_hull_meV_per_atom": 48, "magnetic_order": "none"}, "run_times": {"this_property": ["Our DFT code, r²SCAN single point with Bader charges (13 atoms, 400 k-points): 38 s on 4 vCPUs (AMD EPYC)."]}}